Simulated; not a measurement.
{"formula": "Bi12SiO20", "space_group": "I23", "property": "dielectric response", "method": {"name": "r²SCAN perturbation theory, at 0 K", "program": "dft", "known_error": "In our tests of r²SCAN on salts of Pb or Bi, without spin–orbit coupling, the static permittivity was typically 17% from the measured one and up to 68% (12 crystals), and no electronic permittivity under 10 was compared with a measurement."}, "notes": ["The indices and the reflectance, at normal incidence, hold well below the gap and above the vibrations, and the polarisability is by Clausius and Mossotti's relation.", "Tensors have x along a and y in the plane of a and b, and a Born tensor is that of the atom at its site's listed position, with a row for each direction of the field. An element's sites are numbered in the structure's order.", "The listed frequencies are harmonic, at Γ and transverse, with each degenerate set given once. Stability away from Γ wasn't calculated.", "The static permittivity is for a cell that keeps its shape, so it leaves out any part from a piezoelectric strain.", "The remaining notes are on the crystal's structure and ground state.", "With spin–orbit coupling a gap in r²SCAN is usually too narrow, so it needn't be nearer the real one than the gap without."], "caution": "The crystal's structure or ground state is in some doubt; see the notes after the results.", "values": {"static_permittivity": 41.7, "electronic_permittivity": 5.65, "ionic_permittivity": 36.1, "refractive_index": 2.38, "principal_refractive_indices": [2.376, 2.376, 2.376], "birefringence": 0.0, "reflectance_below_the_gap": 0.166, "electronic_polarisability_Å3_per_formula_unit": 75.8, "static_permittivity_tensor": [[41.7, 0, 0], [0, 41.7, 0], [0, 0, 41.7]], "electronic_permittivity_tensor": [[5.65, 0, 0], [0, 5.65, 0], [0, 0, 5.65]], "born_charges_e": [{"site": "Bi", "mean": 4.25, "tensor": [[4.42, -0.02, 0.06], [-0.06, 3.47, 0.19], [-0.09, 0.55, 4.86]]}, {"site": "Si", "mean": 3.22}, {"site": "O1", "mean": -2.82, "tensor": [[-2.82, 0.68, 0.89], [0.89, -2.82, 0.68], [0.68, 0.89, -2.82]]}, {"site": "O2", "mean": -2.64, "tensor": [[-2.64, -0.19, -0.05], [-0.05, -2.64, -0.19], [-0.19, -0.05, -2.64]]}, {"site": "O3", "mean": -2.7, "tensor": [[-2.96, -0.91, 0.19], [-0.42, -3.53, 0.15], [0.08, 0.07, -1.61]]}], "infrared_active_frequencies_cm-1": [42, 48, 56, 87, 97, 103, 113, 129, 131, 166, 190, 207, 234, 285, 316, 357, 368, 460, 467, 494, 528, 575, 611, 835], "permittivity_that_each_adds": [6.43, 3.79, 0.79, 0.02, 7.1, 3.78, 0.61, 5.06, 1.4, 0.49, 0.06, 0.37, 1.85, 0.07, 2.41, 0.13, 0.01, 1.07, 0.03, 0.02, 0.34, 0.08, 0.04, 0.13], "other_optical_frequencies_cm-1": [66, 66, 87, 91, 130, 145, 166, 250, 282, 330, 332, 369, 460, 554, 629, 782], "highest_polar_longitudinal_frequency_cm-1": 848}, "measured": ["The measured highest infrared-active phonon that isn't an LO mode is 822 cm⁻¹, at 90 K, by infrared spectroscopy (quoted by Arenas et al., Physical Review B, 2015).", "The measured electronic permittivity is 5.7, from the refractive index (quoted by Biaggio et al., Physical Review Letters, 1997).", "A measured frequency includes anharmonicity, which a harmonic one leaves out, and a mode that the measurement doesn't see can lie higher.", "Measured: highest zone-centre phonon 822 cm⁻¹ (90 K, infrared reflectivity).", "Measured: highest zone-centre phonon 827 cm⁻¹ (single crystal, low-temperature Raman scattering).", "Measured: refractive index 2.54 (single crystal, at 633 nm).", "Measured: refractive index 2.54.", "Measured: refractive index 2.45 (at 870 nm).", "Measured: static permittivity 56.", "Measured: static permittivity 56 (dc)."], "structure": {"cell": {"a": 10.147}, "sites": [["Bi", "24f", 0.0162, 0.1759, 0.3178], ["Si", "2a", 0, 0, 0], ["O", "8c", 0.1972, 0.1972, 0.1972], ["O", "8c", 0.4061, 0.4061, 0.4061], ["O", "24f", 0.0136, 0.3667, 0.7503]], "relaxed_in": "r²SCAN", "starting_structure": "a measured one from the Crystallography Open Database"}, "ground_state": {"method": "r²SCAN", "program": "dft", "energy_above_hull_meV_per_atom": 0, "magnetic_order": "none"}, "notes_on_the_results": {"notes": ["Of the 36.1 that the ions add to the mean permittivity, 7.10 comes from the vibration at 97 cm⁻¹ (kinetic energy 81% Bi and 17% O), 6.43 from that at 42 cm⁻¹ (92% Bi) and 5.06 from that at 129 cm⁻¹ (49% O and 42% Bi). The polar vibrations' mean frequency, weighted by what each adds and taken over inverse squares, is 71 cm⁻¹.", "The lowest optical vibration's kinetic energy is 92% Bi, and the highest one's 54% O and 46% Si.", "The remaining notes are on the crystal's structure and ground state.", "The ground state's band edges weren't searched for again with spin–orbit coupling, so its gap with that may be too wide.", "Without spin–orbit coupling, a wide gap in r²SCAN of an oxide of Bi is typically within about 10% of the measured edge of absorption."]}, "run_times": {"this_property": ["r²SCAN DFPT Γ-point phonons, permittivity and Born charges with their ground state (33 atoms, 3×3×3 k-mesh, 4×4×4 k-mesh for the field's response in a reduced basis): 28 min on 16 vCPUs (AMD EPYC)."]}}